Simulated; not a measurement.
{"material": "amorphous Si₀.₆Hf₀.₄O₁.₄₅N₀.₃₆ on monolayer WS₂", "family": "amorphous insulators on monolayer channels", "design": {"channel": "WS2", "host": "Si", "guest": "Hf", "share": 0.4, "nitrogen": 0.2}, "what": "one periodic stack of amorphous Si₀.₆Hf₀.₄O₁.₄₅N₀.₃₆ and monolayer WS₂, with two interfaces", "formula": "Hf17W12H8N16O66S24Si26", "method": "A stack is periodic, with one perfect trigonal prismatic sheet of 12 formula units between the two faces of a film of the insulator. The film was melted and quenched alone by the learned potential PET-MAD, with every mass set to 25 u, and four hydrogens on each face, which extra anions balance (two H₂O in an oxide). Restraints kept it within 21 Å, the anions apart, and each hydrogen on an anion near its face. That potential, with D3's dispersion, laid the sheet on the film and set the stack's height. Then r²SCAN+rVV10 relaxed its atoms for up to about eight steps at Γ, and r²SCAN at one other k-point lined up the sheet and the film's middle by the potentials at their atoms. The insulator's edges are medians over 6 cells of the glass alone, which PET-MAD quenched and r²SCAN relaxed. They are from PBE0 with 1/ε∞ of exact exchange, in one snapshot of PET-MAD's zero-point and 300 K vibrations. The sheet is cut from the 2H crystal, as r²SCAN+rVV10 relaxes that. Its edges are the free sheet's in HSE06, each moved as spin–orbit coupling moves r²SCAN's. The code is our DFT code, but for the crystal, the spin–orbit shifts and the glass's ε∞, which are VASP's.", "check_against_measurements": {"summary": "This method failed its check, against 20 barriers for holes by photoemission on MoS₂ and WS₂ of one or more layers. A change of insulator was 1.31 eV off (root mean square), where 0.5 was allowed and predicting no change gives 1.28. The values were 1.0 eV off, and the worst, one each of TiO₂ and ZnO, 2.5 eV. Three changes of channel on silica were 0.95 eV off, against 0.57. Six conduction edges by internal photoemission were from 0.4 eV too low to 1.4 eV too high. These figures are from before hydrogen was tethered to the anions in the melt. The channel's gap, which the barrier for electrons subtracts, is unchecked, as are the density, the permittivity and the bonds.", "properties": {}}, "caveats": ["The barriers rest on the dipoles of the film's faces, which the potential and the assumed amount of hydrogen set, and the standard errors leave that out. The potential feels no long-range field, and nothing keeps a film unpolarised. So a stack's barriers are for the film's middle, between faces whose own can differ by 2 eV. An insulator that is grown on a sheet may meet it quite differently, and its screening of the sheet's gap isn't included.", "A stack has a gap if r²SCAN gives it over 0.3 eV at its one k-point. The others are averaged in, and the mean is unsound if they are the majority.", "By our own rule, a cell is partly crystallised if its cations' strongest Bragg peak is over half a perfect crystal's. Glassy ones have 0.15 to 0.4 of it, and some lie between.", "The hybrid's gaps of these glasses can miss those of real films by about 2 eV either way. Silica's is 9.9 eV against a measured 8.9 (Afanas'ev and Stesmans, 2000).", "The quick quench leaves defects in some films, such as molecules of water, or silicon with under four anions."], "against_photoemission": "This very pair wasn't compared. In the check's SiO₂ on monolayer WS₂, the barrier for holes is 0.97 eV above one group's measured value. In the check's SiO₂ on multilayer WS₂, the insulator's conduction edge over the channel's valence edge is 0.59 eV above one group's measured value, and the barrier for holes is 0.85 eV above one group's measured value. Nitrogen moves the valence edge, and this design may miss by another amount.", "this_stack": {"electron_barrier_ev": 2.374, "hole_barrier_ev": 1.84, "r2scan_gap_at_one_k_point_ev": 2.272}, "mean_of_all_stacks": {"electron_barrier_ev": 1.906, "hole_barrier_ev": 2.307, "percent_with_a_gap": 93.75}, "partly_crystallised": false, "strongest_bragg_peak_of_the_cations": 0.182, "closest_pair_across_without_hydrogen": {"atoms": "S–O", "angstrom": 2.9}, "hydrogens_on_no_anion": 0, "oxygens_with_two_or_more_hydrogens": 1, "silicons_with_under_four_anions": 1, "quench_ps": 13.8, "structure_from_learned_potential": {"lattice_angstrom": [[10.97, 0.0, 0.0], [-5.485, 9.5, 0.0], [0.0, 0.0, 27.196]], "sites_fractional": [["W", 0.1679, 0.6806, 0.0555], ["S", 0.8343, 0.3492, 0.9988], ["S", 0.835, 0.3471, 0.1132], ["W", 0.3341, 0.0132, 0.0556], ["S", 0.0004, 0.68, 0.9985], ["S", 0.0021, 0.6815, 0.1136], ["W", 0.1674, 0.1808, 0.0552], ["S", 0.8342, 0.8463, 0.9983], ["S", 0.8352, 0.8491, 0.1131], ["W", 0.3343, 0.5138, 0.0555], ["S", 0.0008, 0.1803, 0.9973], ["S", 0.9996, 0.1821, 0.111], ["W", 0.5002, 0.8465, 0.0557], ["S", 0.1687, 0.515, 0.9975], ["S", 0.1674, 0.5134, 0.1126], ["W", 0.5006, 0.3475, 0.0562], ["S", 0.1674, 0.0133, 0.9981], ["S", 0.1678, 0.0148, 0.1128], ["W", 0.6677, 0.6805, 0.0561], ["S", 0.3348, 0.3472, 0.9982], ["S", 0.3323, 0.3465, 0.1131], ["W", 0.8345, 0.0138, 0.0551], ["S", 0.5017, 0.6806, 0.9983], ["S", 0.5003, 0.6804, 0.1132], ["W", 0.6679, 0.1811, 0.056], ["S", 0.3345, 0.8472, 0.9981], ["S", 0.3343, 0.8472, 0.1131], ["W", 0.8344, 0.5145, 0.0564], ["S", 0.501, 0.1813, 0.9988], ["S", 0.5007, 0.1802, 0.1132], ["W", 0.001, 0.8469, 0.0557], ["S", 0.6679, 0.514, 0.9989], ["S", 0.6672, 0.5141, 0.1138], ["W", 0.0012, 0.3485, 0.0547], ["S", 0.6677, 0.0135, 0.9987], ["S", 0.6684, 0.0143, 0.1128], ["Hf", 0.7872, 0.8196, 0.6378], ["Si", 0.4554, 0.0562, 0.3268], ["N", 0.9686, 0.9202, 0.837], ["Si", 0.711, 0.1279, 0.7259], ["O", 0.3156, 0.7542, 0.776], ["O", 0.5084, 0.227, 0.5284], ["Si", 0.3138, 0.7921, 0.8344], ["Hf", 0.9286, 0.4461, 0.5091], ["O", 0.6974, 0.7272, 0.3416], ["O", 0.3742, 0.8996, 0.3542], ["Si", 0.0283, 0.1853, 0.6426], ["O", 0.3657, 0.205, 0.4511], ["Si", 0.2514, 0.3917, 0.6702], ["O", 0.1313, 0.7286, 0.3909], ["N", 0.8394, 0.6237, 0.4071], ["O", 0.932, 0.4772, 0.3514], ["Si", 0.4589, 0.3174, 0.4933], ["O", 0.3432, 0.0473, 0.2863], ["N", 0.673, 0.9237, 0.6157], ["O", 0.7262, 0.9402, 0.2818], ["O", 0.3597, 0.3451, 0.3745], ["O", 0.5013, 0.685, 0.2746], ["Si", 0.8802, 0.004, 0.816], ["O", 0.4038, 0.4122, 0.6878], ["N", 0.3264, 0.6251, 0.3677], ["O", 0.8942, 0.5328, 0.8375], ["O", 0.7581, 0.881, 0.7808], ["O", 0.8456, 0.7805, 0.7083], ["Si", 0.6554, 0.2268, 0.5338], ["O", 0.8075, 0.8125, 0.5589], ["O", 0.7884, 0.0422, 0.7002], ["O", 0.5859, 0.0655, 0.5532], ["O", 0.8729, 0.4488, 0.6621], ["O", 0.5902, 0.4467, 0.4659], ["N", 0.3568, 0.3505, 0.5325], ["O", 0.0059, 0.6501, 0.7495], ["Hf", 0.2517, 0.4318, 0.4023], ["O", 0.0095, 0.5157, 0.4439], ["O", 0.1856, 0.6631, 0.3009], ["O", 0.6306, 0.2719, 0.8174], ["Si", 0.8435, 0.7515, 0.3667], ["O", 0.7755, 0.6465, 0.7926], ["O", 0.3114, 0.3746, 0.2638], ["O", 0.0143, 0.4927, 0.5823], ["O", 0.6488, 0.1387, 0.6701], ["Si", 0.7368, 0.7394, 0.7566], ["O", 0.8208, 0.1025, 0.36], ["N", 0.7576, 0.7162, 0.2472], ["Si", 0.2631, 0.7308, 0.3549], ["Hf", 0.9831, 0.4614, 0.2843], ["N", 0.1613, 0.8013, 0.5649], ["Si", 0.749, 0.5867, 0.4628], ["Si", 0.7445, 0.0766, 0.6458], ["O", 0.6408, 0.6146, 0.6445], ["O", 0.4802, 0.1803, 0.3661], ["O", 0.075, 0.1395, 0.2027], ["O", 0.7489, 0.2762, 0.4858], ["O", 0.9724, 0.0186, 0.6324], ["Hf", 0.3032, 0.5518, 0.2939], ["Si", 0.0548, 0.2142, 0.4922], ["O", 0.6292, 0.8753, 0.516], ["Si", 0.8868, 0.368, 0.6158], ["N", 0.8946, 0.2174, 0.6222], ["Si", 0.6771, 0.7567, 0.5201], ["Hf", 0.9813, 0.7314, 0.8194], ["Hf", 0.922, 0.6433, 0.6803], ["O", 0.7229, 0.7196, 0.4688], ["O", 0.2584, 0.5474, 0.6696], ["O", 0.3322, 0.9451, 0.4767], ["Si", 0.3543, 0.1998, 0.3909], ["O", 0.7857, 0.0499, 0.8496], ["O", 0.1137, 0.4443, 0.7675], ["Si", 0.5804, 0.9148, 0.5668], ["O", 0.9107, 0.8973, 0.3976], ["O", 0.9396, 0.7637, 0.6224], ["O", 0.6083, 0.0918, 0.3063], ["O", 0.2786, 0.5572, 0.5585], ["Si", 0.0038, 0.2807, 0.7516], ["O", 0.6827, 0.4758, 0.7155], ["Si", 0.6677, 0.7696, 0.2865], ["Hf", 0.0891, 0.247, 0.2611], ["O", 0.1763, 0.8095, 0.8416], ["Hf", 0.1696, 0.9037, 0.437], ["Hf", 0.7726, 0.4269, 0.7815], ["O", 0.1346, 0.3731, 0.3331], ["N", 0.0562, 0.0895, 0.3061], ["N", 0.2006, 0.0441, 0.3808], ["O", 0.5878, 0.0315, 0.7624], ["O", 0.7583, 0.3324, 0.576], ["O", 0.8387, 0.5687, 0.5056], ["O", 0.1303, 0.6916, 0.6662], ["O", 0.2528, 0.08, 0.5771], ["Hf", 0.6317, 0.0907, 0.832], ["Hf", 0.9921, 0.0944, 0.3769], ["O", 0.051, 0.8433, 0.2348], ["Si", 0.9667, 0.5772, 0.3977], ["O", 0.4124, 0.836, 0.5796], ["N", 0.194, 0.2882, 0.6169], ["O", 0.8795, 0.2331, 0.275], ["Hf", 0.1403, 0.9687, 0.3078], ["Hf", 0.1823, 0.6185, 0.7305], ["O", 0.5379, 0.6199, 0.5401], ["O", 0.3388, 0.5176, 0.467], ["O", 0.9883, 0.1513, 0.7864], ["Hf", 0.2097, 0.6641, 0.5999], ["O", 0.1332, 0.4553, 0.2433], ["O", 0.579, 0.6428, 0.7348], ["Si", 0.5718, 0.526, 0.6949], ["N", 0.0754, 0.1151, 0.533], ["O", 0.903, 0.5629, 0.249], ["O", 0.6855, 0.1913, 0.9058], ["O", 0.0397, 0.8724, 0.4884], ["O", 0.4515, 0.9347, 0.8528], ["Hf", 0.3437, 0.9684, 0.5479], ["Si", 0.3726, 0.5166, 0.525], ["N", 0.0895, 0.2348, 0.433], ["N", 0.8409, 0.2791, 0.752], ["N", 0.0898, 0.2713, 0.6982], ["Si", 0.2263, 0.217, 0.5666], ["Si", 0.9049, 0.7087, 0.2622], ["O", 0.2987, 0.6576, 0.8653], ["Hf", 0.0331, 0.9005, 0.5605], ["Si", 0.7558, 0.0895, 0.306], ["O", 0.0079, 0.3169, 0.5136], ["N", 0.9565, 0.7693, 0.3202], ["H", 0.3662, 0.3408, 0.2805], ["H", 0.035, 0.0402, 0.1976], ["H", 0.7159, 0.6854, 0.2132], ["H", 0.0901, 0.8285, 0.2051], ["H", 0.3045, 0.6668, 0.9005], ["H", 0.6379, 0.2357, 0.9209], ["H", 0.0639, 0.9907, 0.8516], ["H", 0.7011, 0.1389, 0.9315]]}, "structure_after_r2scan": {"lattice_angstrom": [[10.97, 0.0, 0.0], [-5.485, 9.5, 0.0], [0.0, 0.0, 27.196]], "sites_fractional": [["W", 0.2392, 0.7723, 0.0523], ["S", 0.9046, 0.4388, 0.995], ["S", 0.9063, 0.4391, 0.1105], ["W", 0.4054, 0.1053, 0.0525], ["S", 0.0716, 0.7716, 0.9948], ["S", 0.0727, 0.7724, 0.1101], ["W", 0.2386, 0.2723, 0.0526], ["S", 0.9054, 0.939, 0.9946], ["S", 0.9043, 0.9371, 0.1098], ["W", 0.4051, 0.6051, 0.0526], ["S", 0.0721, 0.2721, 0.9947], ["S", 0.0728, 0.2745, 0.1099], ["W", 0.5717, 0.9384, 0.0528], ["S", 0.2392, 0.6057, 0.9947], ["S", 0.2384, 0.6054, 0.1102], ["W", 0.5716, 0.4386, 0.0529], ["S", 0.2388, 0.1056, 0.9947], ["S", 0.2386, 0.1052, 0.1101], ["W", 0.7383, 0.7717, 0.0522], ["S", 0.4055, 0.4387, 0.995], ["S", 0.4045, 0.4386, 0.1106], ["W", 0.9066, 0.1057, 0.053], ["S", 0.5713, 0.7718, 0.9948], ["S", 0.5719, 0.7717, 0.1103], ["W", 0.7388, 0.2724, 0.0532], ["S", 0.4059, 0.939, 0.9946], ["S", 0.4052, 0.9387, 0.1102], ["W", 0.905, 0.6053, 0.0528], ["S", 0.5723, 0.2727, 0.9953], ["S", 0.5714, 0.2717, 0.1106], ["W", 0.0719, 0.9387, 0.0523], ["S", 0.7383, 0.6048, 0.9949], ["S", 0.7384, 0.6056, 0.1104], ["W", 0.0723, 0.4394, 0.0522], ["S", 0.7401, 0.1054, 0.9961], ["S", 0.7392, 0.1052, 0.1108], ["Hf", 0.761, 0.793, 0.6398], ["Si", 0.4393, 0.0322, 0.328], ["N", 0.9396, 0.8836, 0.8397], ["Si", 0.6887, 0.0912, 0.7288], ["O", 0.2852, 0.7269, 0.7774], ["O", 0.4899, 0.208, 0.5302], ["Si", 0.288, 0.7588, 0.8367], ["Hf", 0.9094, 0.423, 0.5111], ["O", 0.6861, 0.7139, 0.3446], ["O", 0.3533, 0.8712, 0.3515], ["Si", 0.0054, 0.1568, 0.6445], ["O", 0.3513, 0.1879, 0.4528], ["Si", 0.2261, 0.3617, 0.6734], ["O", 0.111, 0.7029, 0.3908], ["N", 0.8283, 0.6078, 0.4096], ["O", 0.9114, 0.4512, 0.3522], ["Si", 0.4421, 0.2996, 0.4951], ["O", 0.3306, 0.0308, 0.2871], ["N", 0.6476, 0.8983, 0.6159], ["O", 0.7023, 0.9135, 0.2813], ["O", 0.351, 0.3248, 0.3761], ["O", 0.4816, 0.6527, 0.2785], ["Si", 0.8536, 0.9708, 0.8188], ["O", 0.3786, 0.3824, 0.691], ["N", 0.303, 0.5958, 0.369], ["O", 0.8456, 0.4854, 0.8406], ["O", 0.733, 0.8504, 0.7828], ["O", 0.8213, 0.7516, 0.7101], ["Si", 0.6344, 0.2044, 0.5358], ["O", 0.7836, 0.7884, 0.5613], ["O", 0.7663, 0.0089, 0.7005], ["O", 0.561, 0.0407, 0.5526], ["O", 0.8539, 0.4223, 0.6652], ["O", 0.5745, 0.4286, 0.4678], ["N", 0.3373, 0.3295, 0.5345], ["O", 0.9755, 0.6138, 0.7531], ["Hf", 0.2411, 0.4084, 0.4054], ["O", 0.9894, 0.4913, 0.4455], ["O", 0.1627, 0.6305, 0.302], ["O", 0.5904, 0.2322, 0.8113], ["Si", 0.8321, 0.7343, 0.3679], ["O", 0.749, 0.6146, 0.7938], ["O", 0.2888, 0.3436, 0.2609], ["O", 0.9929, 0.4686, 0.5846], ["O", 0.6254, 0.1075, 0.674], ["Si", 0.713, 0.7102, 0.7584], ["O", 0.8089, 0.0748, 0.3595], ["N", 0.7385, 0.6902, 0.2496], ["Si", 0.2421, 0.7034, 0.3557], ["Hf", 0.9635, 0.4379, 0.2846], ["N", 0.1387, 0.7783, 0.5669], ["Si", 0.7335, 0.5681, 0.465], ["Si", 0.721, 0.0494, 0.647], ["O", 0.6118, 0.5892, 0.6463], ["O", 0.4646, 0.1519, 0.3692], ["O", 0.0435, 0.1125, 0.1977], ["O", 0.7301, 0.2548, 0.4882], ["O", 0.9498, 0.9904, 0.6331], ["Hf", 0.2814, 0.5164, 0.2961], ["Si", 0.0373, 0.1919, 0.4936], ["O", 0.6088, 0.8538, 0.5162], ["Si", 0.8666, 0.3428, 0.6181], ["N", 0.8722, 0.1908, 0.6241], ["Si", 0.6566, 0.7353, 0.5215], ["Hf", 0.9476, 0.6893, 0.8242], ["Hf", 0.9003, 0.6174, 0.6824], ["O", 0.7049, 0.6996, 0.4704], ["O", 0.232, 0.5164, 0.6738], ["O", 0.2849, 0.9146, 0.4744], ["Si", 0.3416, 0.1775, 0.393], ["O", 0.755, 0.0153, 0.8515], ["O", 0.0876, 0.4131, 0.7705], ["Si", 0.5561, 0.8911, 0.5667], ["O", 0.9128, 0.883, 0.3981], ["O", 0.9117, 0.7339, 0.6245], ["O", 0.5934, 0.0697, 0.308], ["O", 0.2556, 0.5329, 0.561], ["Si", 0.9791, 0.2487, 0.7548], ["O", 0.6569, 0.4471, 0.7158], ["Si", 0.6491, 0.7448, 0.2886], ["Hf", 0.0666, 0.2169, 0.2581], ["O", 0.1399, 0.7542, 0.8474], ["Hf", 0.1192, 0.8724, 0.4361], ["Hf", 0.7407, 0.3921, 0.7804], ["O", 0.1206, 0.3344, 0.3356], ["N", 0.0371, 0.0601, 0.3025], ["N", 0.1841, 0.0273, 0.381], ["O", 0.5685, 0.9906, 0.7656], ["O", 0.7358, 0.306, 0.5791], ["O", 0.8215, 0.5472, 0.5079], ["O", 0.1072, 0.6668, 0.669], ["O", 0.2341, 0.0566, 0.5773], ["Hf", 0.6032, 0.0602, 0.8336], ["Hf", 0.9902, 0.0847, 0.3745], ["O", 0.0355, 0.8196, 0.2356], ["Si", 0.9485, 0.552, 0.3987], ["O", 0.3875, 0.8111, 0.578], ["N", 0.172, 0.2605, 0.6197], ["O", 0.8612, 0.2068, 0.2753], ["Hf", 0.127, 0.9462, 0.3081], ["Hf", 0.153, 0.5862, 0.7331], ["O", 0.5177, 0.6, 0.5424], ["O", 0.323, 0.498, 0.4694], ["O", 0.9632, 0.1197, 0.79], ["Hf", 0.1869, 0.6428, 0.6019], ["O", 0.113, 0.4266, 0.2452], ["O", 0.5545, 0.6145, 0.737], ["Si", 0.5459, 0.4984, 0.6965], ["N", 0.0554, 0.0931, 0.5351], ["O", 0.8855, 0.5399, 0.2491], ["O", 0.7013, 0.2167, 0.896], ["O", 0.0045, 0.8463, 0.492], ["O", 0.42, 0.9086, 0.8545], ["Hf", 0.3178, 0.9433, 0.5452], ["Si", 0.3522, 0.4953, 0.5278], ["N", 0.077, 0.214, 0.4346], ["N", 0.8156, 0.2439, 0.7548], ["N", 0.0642, 0.2398, 0.7009], ["Si", 0.2066, 0.1937, 0.5683], ["Si", 0.8884, 0.686, 0.2633], ["O", 0.2955, 0.6334, 0.8665], ["Hf", 0.0097, 0.8771, 0.5638], ["Si", 0.7388, 0.0637, 0.3066], ["O", 0.9907, 0.2958, 0.5144], ["N", 0.9413, 0.7462, 0.3212], ["H", 0.3488, 0.3083, 0.272], ["H", 0.0178, 0.0147, 0.1955], ["H", 0.6908, 0.6501, 0.2168], ["H", 0.0792, 0.8001, 0.208], ["H", 0.381, 0.6607, 0.8843], ["H", 0.7281, 0.3148, 0.8905], ["H", 0.0342, 0.9527, 0.855], ["H", 0.7661, 0.213, 0.919]]}, "definitions": "The barrier for holes is the channel's valence edge less the insulator's, and that for electrons is the insulator's conduction edge less the channel's. By our own rule, the glass's valence edge passes over one filled level for every 20 anions, which in oxides usually puts it 0.2 to 0.7 eV under the highest, and with nitrogen can put it further. Its conduction edge passes over up to as many empty levels that are spread over fewer than ten atoms.", "run_times": ["r²SCAN and HSE06 on the channel in our DFT code, 2 runs (3 to 12 atoms): 22 to 28 s each on 16 vCPUs (AMD EPYC, Intel Xeon).", "melt, quench and vibrations of the glass with PET-MAD, 6 runs (113 atoms): 1,573 to 2,464 s each on 4 vCPUs (AMD EPYC, Intel Xeon).", "r²SCAN relaxation of the glass in our DFT code, 6 runs (113 atoms): 252 to 396 s each on 16 vCPUs (AMD EPYC).", "levels of the glass in our DFT code, once with HSE06 and twice with dielectric-dependent PBE0, 6 runs (113 atoms): 564 to 727 s each on 16 vCPUs (AMD EPYC, Intel Xeon).", "melt and quench of the film with PET-MAD, 16 runs (133 atoms): 2,089 to 2,672 s each on 4 vCPUs (AMD EPYC).", "relaxation of the sheet on the film with PET-MAD and D3, 16 runs (169 atoms): 329 to 897 s each on 4 vCPUs (AMD EPYC).", "r²SCAN+rVV10 relaxation of the stack in our DFT code, 16 runs (169 atoms): 70 to 171 s each on 16 vCPUs (AMD EPYC, Intel Xeon)."]}